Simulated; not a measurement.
{"formula": "Sr3Al3Ge2SbO14", "space_group": "P321", "property": "Pockels effect", "method": {"name": "r²SCAN perturbation theory for χ⁽²⁾, the Raman tensors, the Born charges and the vibrations at Γ, in a clamped cell at 0 K and at low optical frequency", "program": "The DFT code, with our own scripts for combining those by Veithen, Gonze and Ghosez's formula", "known_error": "In our tests on ten bulk crystals with gaps over 1.5 eV in r²SCAN, a main entry was typically 16% from the measured one and 0.6 to 1.3 times it, but three or four times off against films of AlN and GaN, and other entries were rougher."}, "notes": ["r is in Voigt's notation, with x along a and z along c. Symmetry gives the entries that aren't listed, and all change sign in the inverted crystal.", "Each largest value is over all polarisations of the light and directions of the field. The field's sense, which isn't given, is the one that makes r positive, and its parts' signs follow that.", "A field E changes the refractive index n by −n³rE/2.", "The values leave out spin–orbit coupling.", "The remaining notes are on the crystal's structure and ground state.", "The gap in r²SCAN is typically 20 to 30% too narrow, by our tests."], "values": {"largest_r_pm_per_V": 1.24, "largest_n3r_pm_per_V": 6.6, "largest_n3r_over_the_permittivity_along_the_field_pm_per_V": 0.69, "of_the_largest_r": {"light_polarised": "at θ = 81° from z and φ = 30° from x", "field": "along b", "electrons_part_pm_per_V": 0.48, "ions_part_pm_per_V": 0.76, "clamped_permittivity_along_the_field": 9.54, "vibrations_that_give_most": [{"frequency_cm-1": 132, "part_pm_per_V": -0.25, "kinetic_energy": "34% on O, 22% on Ge, 19% on Al and 17% on Sr"}, {"frequency_cm-1": 135, "part_pm_per_V": 0.22, "kinetic_energy": "34% on Ge, 31% on Sr and 28% on O"}, {"frequency_cm-1": 358, "part_pm_per_V": 0.18, "kinetic_energy": "55% on O, 20% on Al and 19% on Ge"}]}, "r_pm_per_V": {"r11": 1.21, "r41": 0.2}, "electrons_parts_pm_per_V": {"r11": 0.49, "r41": 0.0}, "ions_parts_pm_per_V": {"r11": 0.72, "r41": 0.2}, "refractive_indices_for_light_polarised": {"across c": 1.744, "along c": 1.755}}, "structure": {"cell": {"a": 8.311, "c": 5.051}, "sites": [["Sr", "3e", 0.4259, 0, 0], ["Al", "3f", 0.7512, 0, 0.5], ["Ge", "2d", "1/3", "2/3", 0.4771], ["Sb", "1a", 0, 0, 0], ["O", "2d", "1/3", "2/3", 0.8167], ["O", "6g", 0.0968, 0.2195, 0.7633], ["O", "6g", 0.1586, 0.6998, 0.334]], "relaxed_in": "r²SCAN", "starting_structure": "a calculated one from the Materials Cloud three-dimensional crystals database, as copied in the data set Massive Atomic Diversity"}, "ground_state": {"method": "r²SCAN", "program": "dft", "energy_above_hull_meV_per_atom": 0, "magnetic_order": "none"}, "notes_on_the_results": {"notes": ["The electrons' response keeps r²SCAN's own gap, which is about 4.4 eV on its k-mesh, though a mesh can miss the band edges. The cell is clamped, as above its acoustic resonances, so the part that a piezoelectric strain adds is left out.", "The product n³r is largest for about the same light and field as r.", "The ratio of n³r to the clamped permittivity along the field is largest for about the same light and field as r."]}, "run_times": {"this_property": ["r²SCAN DFPT Raman tensors and χ⁽²⁾ with their ground state (23 atoms, 12 k-points, 45-point k-mesh for the density and further k-points of its own for the field's response): 82 s on 16 vCPUs (AMD EPYC).", "r²SCAN DFPT Γ-point phonons, permittivity and Born charges with their ground state (23 atoms, 36 k-points, further k-points of its own for the field's response): 71 s on 16 vCPUs (AMD EPYC).", "Together these used 41 vCPU-minutes."]}}